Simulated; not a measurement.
{"formula": "CaNi2Sn", "space_group": "P6_3/mmc", "property": "Bader charges", "method": {"name": "r²SCAN, with Bader's analysis of the density", "program": "our DFT code", "known_error": "In our tests on over 100 crystals, our DFT code's and VASP's mean charges of an element differed by 0.01 e in the median, and by about 0.3 e at most, in perchlorates, where our DFT code's match a calculation with all the electrons."}, "notes": ["A Bader charge is not an oxidation state: in a salt it's usually smaller, and in an alloy it also counts how the atoms share the space.", "Our own script averages the atoms' charges, and gives any maximum of the density on a bond between two like atoms of a non-metal or metalloid to those atoms.", "Electrons between the atoms, as in an electride, count as an atom's unless the density has a maximum there.", "The values leave out spin–orbit coupling."], "values": {"mean_charges_e": {"Ca": 1.4, "Ni": -0.59, "Sn": -0.23}, "mean_basin_volumes_Å3": {"Ca": 15.0, "Ni": 18.6, "Sn": 26.6}}, "structure": {"cell": {"a": 4.312, "c": 9.791}, "sites": [["Ca", "2c", "1/3", "2/3", 0.25], ["Ni", "4f", "1/3", "2/3", 0.5365], ["Sn", "2a", 0, 0, 0]], "relaxed_in": "r²SCAN", "starting_structure": "a calculated one from the Alexandria database"}, "ground_state": {"method": "r²SCAN", "program": "our DFT code", "energy_above_hull_meV_per_atom": 46, "magnetic_order": "none"}, "run_times": {"this_property": ["Our DFT code, r²SCAN single point with Bader charges (8 atoms, 720 k-points): 13 s on 4 vCPUs (AMD EPYC)."]}}